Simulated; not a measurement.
{"formula": "C3H5KN2O5", "space_group": "Pnnm", "property": "spin–orbit splittings at the band edges", "method": {"name": "r²SCAN with spin–orbit coupling", "program": "dft", "known_error": "In our tests on 11 semiconductors with no atom heavier than tellurium, r²SCAN's split-off energies were typically 5% under the measured ones (in Carrier and Wei, arXiv:cond-mat/0403409), while its gaps are usually too narrow, and its spin splittings have had only one test against measurement (Sakano et al., arXiv:1205.3005)."}, "notes": ["The bands, and so the gap, were made self-consistent with spin–orbit coupling, with no atom moved.", "The crystal has an inversion, which with time reversal keeps every level twofold, so no band's spins are split.", "Coordinates of k are in the reciprocal axes of the conventional cell.", "The remaining notes are on the crystal's structure and ground state.", "The gap in r²SCAN+rVV10 is typically 20 to 30% too narrow, by our tests."], "caution": "The crystal's structure or ground state is in some doubt; see the notes after the results.", "values": {"r²SCAN_gap_without_the_coupling_eV": 3.5, "r²SCAN_gap_with_the_coupling_eV": 3.5, "valence_top_at": "zone-boundary point k = (0.5, 0.5, 0.5)", "conduction_bottom_at": "Γ", "valence_spin_splitting_meV": 0, "valence_spin_splitting_coefficient_α_eV_Å": 0, "conduction_spin_splitting_meV": 0, "conduction_spin_splitting_coefficient_α_eV_Å": 0}, "structure": {"cell": {"a": 7.669, "b": 12.686, "c": 6.531}, "sites": [["K", "4e", 0, 0, 0.2439], ["C", "4g", 0.1692, 0.2474, 0], ["C", "4g", 0.3637, 0.8584, 0], ["C", "4g", 0.3712, 0.2514, 0], ["O", "4g", 0.0946, 0.3349, 0], ["O", "4g", 0.0991, 0.1584, 0], ["O", "4g", 0.2171, 0.5381, 0], ["O", "4g", 0.3048, 0.9493, 0], ["O", "4g", 0.4446, 0.3375, 0], ["N", "4g", 0.2629, 0.7731, 0], ["N", "4g", 0.4547, 0.1573, 0], ["H", "4g", 0.1111, 0.5799, 0], ["H", "4g", 0.1315, 0.785, 0], ["H", "4g", 0.1795, 0.4642, 0], ["H", "4g", 0.3165, 0.7001, 0], ["H", "4g", 0.3831, 0.0889, 0]], "relaxed_in": "r²SCAN+rVV10", "starting_structure": "a measured one from the Crystallography Open Database"}, "ground_state": {"method": "r²SCAN+rVV10", "program": "dft", "energy_above_hull_meV_per_atom": 56, "magnetic_order": "none"}, "notes_on_the_results": {"notes": ["Without the coupling, neither edge is a threefold level that lies clear of the other bands, so no split-off energy is given.", "The remaining notes are on the crystal's structure and ground state.", "Its volume ends 7% smaller than in the measured structure from which it began."]}, "run_times": {"this_property": ["r²SCAN single point (64 atoms, 18 k-points): 22 s on 4 vCPUs (AMD EPYC).", "r²SCAN single point (64 atoms, 72 k-points): 16 s on 16 vCPUs (AMD EPYC).", "r²SCAN single point with band energies, 2 runs (64 atoms, 18 k-points): 12 s (bands at 16 k-points) and 20 s (bands at 43 k-points) on 16 vCPUs (AMD EPYC).", "r²SCAN+SOC single point with band energies (64 atoms, 18 k-points, with a search for the band edges over many further k-points): 41 s on 16 vCPUs (AMD EPYC).", "Together these used 25 vCPU-minutes."]}}